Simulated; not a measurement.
{"formula": "DyPt2Ge2", "space_group": "I4/mmm", "property": "electric field gradients and quadrupole couplings", "method": {"name": "r²SCAN", "program": "our DFT code", "known_error": "These runs use's own PAW data, which differ from the ground state's."}, "notes": ["The gradients are for atoms at rest. Vzz is the tensor's principal value of largest size. A coupling is the size of eQVzz/h, for the isotope's tabulated quadrupole moment Q (Stone, IAEA, INDC(NDS)-0833, 2021).", "Spin–orbit coupling is left out, which can move the gradients at and beside Pt. In our tests it moved some heavy elements' by next to nothing, and Bi's in Bi₂Se₃ by over half.", "We haven't compared a gradient at Pt with measurement, so the known error doesn't cover it.", "In our tests on five metals of lanthanides with 4f in the core, each relaxed in both codes, our DFT code's and VASP's gradients at atoms other than the lanthanide and Pt differed by up to a quarter, and small ones and their asymmetries by more.", "Any hyperfine field from the 4f moments of Dy is left out.", "The remaining notes are on the crystal's structure and ground state.", "A real form can lie above another if it is made at high pressure or temperature. DFT can also misrank two forms, as r²SCAN puts rutile above anatase, and hcp Co above bcc.", "Dy is calculated as trivalent, with its 4f electrons held in the core, so their moment and levels are left out. Its PAW file is pslibrary's, regenerated with an added f projector that was set by agreement with VASP.", "The ground state's values with spin–orbit coupling are our DFT code's without it, plus the changes that VASP finds in r²SCAN, since our DFT code can't add it with our PAW files that hold 4f electrons in the core."], "caution": "Some of these results are doubtful; see the notes after them.", "values": {"sites": {"Dy": {"Vzz_1e21_V_per_m2": null}, "Pt": {"Vzz_1e21_V_per_m2": -1.19, "asymmetry": 0.0, "Vzz_axis": "along c"}, "Ge": {"Vzz_1e21_V_per_m2": 2.93, "asymmetry": 0.0, "isotope": "73Ge", "quadrupole_coupling_size_MHz": 13.9, "highest_NQR_line_MHz": 2.32}}}, "structure": {"cell": {"a": 4.33, "c": 9.825}, "sites": [["Dy", "2a", 0, 0, 0], ["Pt", "4d", 0, 0.5, 0.25], ["Ge", "4e", 0, 0, 0.3766]], "relaxed_in": "r²SCAN", "starting_structure": "a calculated one from the Materials Project"}, "ground_state": {"method": "r²SCAN", "program": "our DFT code", "energy_above_hull_meV_per_atom": 89, "magnetic_order_without_4f_moments": "none"}, "notes_on_the_results": {"notes": ["In 10²¹ V/m², Vzz comes out as −5.55 (asymmetry 0.00) at Dy. That isn't given as a value, since the 4f electrons are frozen as a round shell, which leaves out their own gradient.", "By Löwdin's projections in our DFT code, Pt's d orbitals hold 9.04 electrons, and dxy + dx²−y² − (dxz + dyz)/2 − dz² is +0.02, with z along the axis of Vzz. These counts move charge from anions to cations, so they compare only between sites with like neighbours, and to about 0.03 electron. A positive imbalance makes Vzz more positive, but uneven p orbitals, which aren't counted, often outweigh it.", "The gradient at Pt is what is left of large parts that cancel.", "At Ge, a coarser mesh of k-points may change the gradient by up to a quarter, or by 0.04 × 10²¹ V/m² where it is small.", "The remaining notes are on the crystal's structure and ground state.", "The crystal lies 89 meV per atom above another structure of this formula, one built by analogy with a form of LaPt₂Ge₂, in space group P2_1/c."]}, "run_times": {"this_property": ["Our DFT code, r²SCAN single point with electric field gradients (5 atoms, 4,500 k-points): 44 s on 4 vCPUs (Intel Xeon).", "Our DFT code, r²SCAN single point with electric field gradients on a coarser k-mesh as a check (5 atoms, 2,025 k-points): 14 s on 4 vCPUs (Intel Xeon).", "Our DFT code, r²SCAN single point (5 atoms, 972 k-points): 15 s on 4 vCPUs (AMD EPYC).", "Together these used 4.9 vCPU-minutes."]}}